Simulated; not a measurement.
{"what": "the S 2p, Si 2p and O 1s XPS lines at a defect", "defect": "a dangling bond on Si, backed by three O", "passivant": "S", "place": "3.1 Å into the amorphous SiO₂ from interface 1, Si(001) under SiO₂", "stack": "SiO₂ on Si(001)", "series": ["XPS lines: one dangling bond's passivants (at H139, a dangling bond on Si, backed by three O) in a stack of SiO₂ on Si(001), by the passivant", "XPS lines: S on the dangling bonds in a stack of SiO₂ on Si(001)"], "model": "The clean cell has 258 atoms and is 12.2 × 12.2 Å in the plane. It repeats 18 Å of Si and 12 Å of amorphous SiO₂, with no vacuum. In the plane the Si has r²SCAN's lattice constant (a = 5.444 Å). The film is one small, fully bonded network of about 2.3 g/cm³, which stands in for the glass. The channel's atoms with one, two and three bonds to O number 2, 6 and 2 at interface 1, and 4, 5 and 2 at interface 2. The cell is one of 48 networks that were annealed by switching bonds under a model of springs, with six H atoms on chosen sorts of site. The learned potential PET-MAD relaxed the lowest, and r²SCAN chose among eight for a low energy, a clean gap, a small field in the channel and a usual density. The cell was aged until 47 anneals and pushes with PET-MAD proposed nothing that r²SCAN put 0.01 eV lower. r²SCAN then relaxed its atoms and its period. A real interface has many local structures, and this is only one.", "method": "XPS binding energies by ΔSCF in VASP 6.6.1, with plane waves to 420 eV and PAW potentials, in the screened hybrid HSE06, the meta-GGA r²SCAN and the GGA PBEsol, each self-consistent. A binding energy is the total energy with one core electron taken from one atom, less the ground state's, with the atoms held. The valence electrons relax about the hole. The hole is spherical and has no spin, and the other core electrons are frozen, so there are no multiplets, spin–orbit splittings, satellites or widths. The structures were relaxed beforehand in our DFT code's HSE06. The runs have the one k-point (¼, ¼, ¼). The electron leaves the cell, and the hole's periodic images are removed by this study's own solution of Komsa and Pasquarello's model, with the layers' calculated optical permittivities. That leaves a lone hole at its nearest interface, with the thick layer on each side going on for ever, and with any layer of under 8.5 Å between them as it is. No layer has free carriers. The defect has the lowest form that a search found near its site, from starts that were built by rule or proposed by learned potentials. It's named as it was built, and its bonds show what it became. Only a few of the added and near atoms have a hole. Most near ones were picked for a bond to an added atom or for the largest change of their potential in our DFT code, so they aren't typical. Each charge has the spin that a search for lower electronic states found in our DFT code, and keeps it with the hole. Of the charges that stayed at the defect, those given are up to three that HSE06 has lowest as the Fermi level crosses the gap of Si, with the one at its top, and the neutral one of a bare O vacancy. None under −4 was tried, and those over +4 only for some impurities and added protons. The defect's own images are removed by that model too, with static permittivities, and its cell is lined up with the clean stack at the far atoms. The PAW files are H, O, S_GW and Si_GW. VASP's warning from BRMIX comes once, as a charged cell's run starts from neutral atoms' densities, and is harmless there. Where mixing didn't settle, a run went on by direct minimisation, and any error from FEXCP is that first try's.", "known_errors": "Against measurements, this study's HSE06 values (r²SCAN's at metals) were off on average by 0.32 eV (28.4%) in 55 shifts of atoms at interfaces or defects (with the right sign in 50 of the 51 of 0.3 eV or more), 0.33 eV (12.1%) in 16 shifts between layers (with the right sign in 16 of the 16 of 0.3 eV or more) and 0.42 eV (42% of a typical shift of 1 eV) in 38 lines counted from another element's or from a metal's Fermi level. Our marks are 25% with nine right signs in ten for each of the first two groups, and 0.5 eV for the third. By those, the first misses. Without GeO₂'s values, whose miss led us to change Ge's PAW file, the first group was 0.29 eV (26.6%) off, and the first misses. 49 more measured values have no calculated one. A measured peak's assignment to a bonding is itself often inferred, and some were measured on another shell, as Ga's and Ge's 3d. Of the shifts in the first two groups, Si's 36 were 0.20 eV (10.8%) off; O's 12 were 0.50 eV (32.1%) off. As a test of the frozen core, HSE06's shifts between gas molecules were set against all-electron ΔSCF in PySCF: S 2p was, on average over 2 shifts, 0.52 eV (7%) too large; Si 2p was, on average over 5 shifts, 0.26 eV (12%) too large; O 1s was, on average over 15 shifts, 0.02 eV (1%) off. In r²SCAN, a cell of twice the area moved six shifts in three clean stacks by up to 0.04 eV (4% of a shift of 1 eV), and a 4 × 4 mesh of k-points by up to 0.01. A shift between two layers includes this model's interface dipole. Its error can only be judged from the band offsets, which have the functional's own error too. In our DFT code's HSE06 its barrier for holes from Si into amorphous SiO₂, as a mean over its interfaces, is 0.74 eV (17%) under the median of 4 laboratories' measurements. Over this study's defects the size checks average 0.02, 0.03 and 0.07 eV at charges 0, ±1 and ±2 (about 9, 3 and 6% of the initial-state changes), though far-reaching forms have none. At ±3 and ±4, where few have one, the correction for the defect's images averages 0.4 eV (25%). No higher charge has one, so those are the least sure. ", "notes": ["An unpaired electron splits the lines of the atoms that it lies on, and the values are of the mean.", "No value is given where the hole moves an electron from one of the defect's orbitals to another, which sudden photoemission need not do. That is so in HSE06 for S259 in charge 0 and Si138 in charge 0.", "No value is given where the ground state's electrons don't lie as in the state that was relaxed. That is so in r²SCAN and PBEsol for S259 in charge 0, Si138 in charge 0 and O140 in charge 0.", "No value is given where a run didn't converge or gave no result. That is so in HSE06 for O140 in charge 0."], "conventions": "A shift is positive where the binding energy is higher, and counts from a layer's mean line in the clean stack: Si 2p from that of the Si and O 1s from that of the amorphous SiO₂. A mean line is that of the layer's regular inner atoms, with their mean initial state and the mean screening of up to three of them. A shift's initial-state part is that of the core's Kohn–Sham level in the ground state, and its final-state part is the rest, which comes from how the hole is screened. Each binding energy is calculated as a difference from the same line in a gas, and put on an absolute scale by the measured S 2p₃/₂ at 170.2 eV in H₂S (as given in Jolly, Lawrence Berkeley Laboratory report LBL-2565, 1974), Si 2p at 107.3 eV in SiH₄ (as given in Ozaki, arXiv:1607.05544, 2016) and O 1s at 539.9 eV in H₂O (as given in Huang, J. Chem. Theory Comput., 20, 7990, 2024). A shift uses no measured value. The valence edge of Si is its bulk's, at the layer's middle in the clean stack, in each functional's own bands, and a crystal's includes spin–orbit coupling. Its distance from this cell's last filled level is our DFT code's, with r²SCAN's for PBEsol. A measurement from the Fermi level is higher by that level's height over the edge. An IAO charge is an atom's charge in our DFT code's intrinsic atomic orbitals, in HSE06, without the hole. Atoms keep their numbers in the clean stack. A depth counts from the plane that divides two layers, which an interface's own atoms can lie on either side of. Both interfaces are Si(001) under SiO₂. Added atoms follow the last. A change is an atom's binding energy with the defect, less its own in the clean stack. Places in Å count from the defect's centre, with z across the layers.", "mean_lines_of_the_clean_stack": [{"line": "Si 2p", "layer": "Si", "inner_atoms": 90, "of_which_a_hole_counts_in_the_mean": 1, "shift_eV": "the zero", "Si 2p binding energy from the valence edge of Si, eV": {"HSE06": 99.15, "r²SCAN": 99.29, "PBEsol": 99.62}, "standard_deviation_of_their_initial_state_shifts_in_PBEsol_eV": 0.07, "slope_of_the_layer's_initial_state_shifts_along_z_in_PBEsol_eV_per_nm": 0.03, "part of the line that is screening by the other layers, in the continuum model, eV": 0.02}, {"line": "Si 2p", "layer": "amorphous SiO₂", "inner_atoms": 23, "of_which_a_hole_counts_in_the_mean": 3, "shift_eV": {"HSE06": 4.09, "r²SCAN": 4.21, "PBEsol": 3.82}, "Si 2p binding energy from the valence edge of Si, eV": {"HSE06": 103.24, "r²SCAN": 103.5, "PBEsol": 103.43}, "standard_deviation_of_their_initial_state_shifts_in_PBEsol_eV": 0.13, "slope_of_the_layer's_initial_state_shifts_along_z_in_PBEsol_eV_per_nm": 0.11, "part of the line that is screening by the other layers, in the continuum model, eV": -0.22}, {"line": "O 1s", "layer": "amorphous SiO₂", "inner_atoms": 42, "of_which_a_hole_counts_in_the_mean": 3, "shift_eV": "the zero", "O 1s binding energy from the valence edge of Si, eV": {"HSE06": 532.3, "r²SCAN": 532.63, "PBEsol": 532.79}, "standard_deviation_of_their_initial_state_shifts_in_PBEsol_eV": 0.1, "slope_of_the_layer's_initial_state_shifts_along_z_in_PBEsol_eV_per_nm": 0.11, "part of the line that is screening by the other layers, in the continuum model, eV": -0.22}], "the_same_atoms_in_the_clean_stack": [{"atom": "Si138", "place": "3.1 Å into the amorphous SiO₂ from interface 1", "bonds_angstrom": {"H139": 1.46, "O241": 1.616, "O177": 1.62, "O176": 1.642}, "iao_charge": 1.56, "Si 2p shift, eV": {"HSE06": 3.31, "r²SCAN": 3.43, "PBEsol": 3.08}, "parts_of_PBEsol's_shift_eV": {"initial_state": 0.91, "final_state": 2.17}}, {"atom": "O140", "place": "3.8 Å into the amorphous SiO₂ from interface 1", "bonds_angstrom": {"H141": 0.96, "Si165": 1.611}, "bond_angles_degrees": [115], "iao_charge": -0.85, "O 1s shift, eV": {"HSE06": -0.11, "r²SCAN": -0.13, "PBEsol": -0.18}, "parts_of_PBEsol's_shift_eV": {"initial_state": -0.42, "final_state": 0.24}}], "with_the_defect": [{"charge": "0", "net_spin_moment_mu_B": 1, "hirshfeld_spins_in_dft's_HSE06": {"S259": 0.87}, "Fermi levels at which our DFT code's HSE06 has it lowest of the charges that stayed at the defect, in eV over the valence edge of Si where that layer comes nearest, in a gap of 1.13 eV": [0.0, 0.1], "place": "2.9 Å into the amorphous SiO₂ from interface 1", "new_bonds_angstrom": {"Si138–S259": 2.12}, "atoms_with_a_hole": [{"atom": "S259", "which": "added", "place": "2.6 Å into the amorphous SiO₂ from interface 1", "bonds_angstrom": {"Si138": 2.12}, "iao_charge": -0.18}, {"atom": "Si138", "which": "bonded to the added S", "place": "3.2 Å into the amorphous SiO₂ from interface 1", "bonds_angstrom": {"O241": 1.605, "O177": 1.612, "O176": 1.63, "S259": 2.12}, "iao_charge": 1.59}, {"atom": "O140", "which": "3.5 Å from the defect's centre", "place": "4.0 Å into the amorphous SiO₂ from interface 1", "bonds_angstrom": {"H141": 0.969, "Si165": 1.607}, "bond_angles_degrees": [117], "iao_charge": -0.85}], "near_atoms_angstrom": {"S259": [-0.98, -0.29, -0.27], "Si138": [0.98, 0.3, 0.27], "O177": [0.85, 1.44, 1.4], "O241": [1.77, -0.96, 0.9], "O176": [1.76, 0.89, -1.04], "H141": [-0.65, -2.38, 0.65], "O140": [-0.67, -3.22, 1.12], "O256": [-1.26, 1.88, -2.68], "O182": [-0.19, -0.26, -3.51], "O247": [-1.74, 3.08, -0.4], "Si148": [2.08, 2.39, -1.63], "O207": [0.68, 3.25, -1.6], "Si157": [1.84, 2.22, 2.41], "Si166": [-0.93, 3.18, -1.8], "Si167": [2.76, -1.87, 1.78], "O183": [0.57, -2.67, -2.69], "O208": [3.36, 2.14, 1.83], "O232": [3.11, 3.14, -0.63], "O253": [4.25, -1.33, 1.51]}}, {"charge": "−1", "net_spin_moment_mu_B": 0, "Fermi levels at which our DFT code's HSE06 has it lowest of the charges that stayed at the defect, in eV over the valence edge of Si where that layer comes nearest, in a gap of 1.13 eV": [0.1, 1.13], "place": "2.9 Å into the amorphous SiO₂ from interface 1", "new_bonds_angstrom": {"Si138–S259": 2.0}, "atoms_with_a_hole": [{"atom": "S259", "which": "added", "place": "2.7 Å into the amorphous SiO₂ from interface 1", "bonds_angstrom": {"Si138": 2.001}, "iao_charge": -0.72, "S 2p₃/₂ binding energy from the valence edge of Si, eV": {"HSE06": 159.04, "r²SCAN": 159.37, "PBEsol": 159.72}}, {"atom": "Si138", "which": "bonded to the added S", "place": "3.1 Å into the amorphous SiO₂ from interface 1", "bonds_angstrom": {"O241": 1.642, "O177": 1.652, "O176": 1.688, "S259": 2.001}, "iao_charge": 1.46, "Si 2p shift, eV": {"HSE06": 1.78, "r²SCAN": 1.92, "PBEsol": 1.62}, "parts_of_PBEsol's_shift_eV": {"initial_state": -0.16, "final_state": 1.78}, "change_eV": {"HSE06": -1.54, "r²SCAN": -1.51, "PBEsol": -1.46}, "parts_of_PBEsol's_change_eV": {"initial_state": -1.07, "final_state": -0.39}}, {"atom": "O140", "which": "3.3 Å from the defect's centre", "place": "4.0 Å into the amorphous SiO₂ from interface 1", "bonds_angstrom": {"H141": 0.999, "Si165": 1.592}, "bond_angles_degrees": [117], "iao_charge": -0.87, "O 1s shift, eV": {"HSE06": -1.8, "r²SCAN": -1.79, "PBEsol": -1.76}, "parts_of_PBEsol's_shift_eV": {"initial_state": -1.55, "final_state": -0.21}, "change_eV": {"HSE06": -1.69, "r²SCAN": -1.66, "PBEsol": -1.58}, "parts_of_PBEsol's_change_eV": {"initial_state": -1.13, "final_state": -0.45}}], "near_atoms_angstrom": {"Si138": [0.91, 0.34, 0.23], "S259": [-0.91, -0.34, -0.23], "O241": [1.93, -0.76, 0.89], "O177": [0.93, 1.58, 1.32], "O176": [1.8, 1.0, -1.05], "H141": [-0.61, -2.17, 0.7], "O140": [-0.56, -3.08, 1.1], "O182": [-0.08, -0.13, -3.61], "O256": [-1.2, 2.03, -2.75], "O247": [-1.67, 3.19, -0.44], "Si148": [2.13, 2.47, -1.61], "Si167": [2.83, -1.72, 1.76], "Si157": [1.91, 2.31, 2.34], "O207": [0.75, 3.38, -1.64], "O183": [0.65, -2.59, -2.76], "O208": [3.45, 2.27, 1.81], "O213": [-4.03, 2.04, 0.27], "O258": [1.82, 1.64, 3.82], "O232": [3.17, 3.26, -0.66]}, "PBEsol's initial-state changes of the near atoms' lines, with no hole, eV": {"Si138 2p": -1.07, "O241 1s": -1.17, "O177 1s": -1.14, "O176 1s": -1.0, "O140 1s": -1.13, "O182 1s": -0.42, "O256 1s": -0.48, "O247 1s": -0.56, "Si148 2p": -0.63, "Si167 2p": -0.81, "Si157 2p": -0.77, "O207 1s": -0.53, "O183 1s": -0.52, "O208 1s": -0.63, "O213 1s": -0.5, "O258 1s": -0.59, "O232 1s": -0.5}}], "agreement_of_the_functionals_on_the_changes": {"margin": 0.1, "all methods": {"on_each_atom's_sign": {"agree": 2, "disagree": 0}, "on_each_pair's_order": {"agree": 1, "disagree": 0}}, "r²SCAN against HSE06": {"on_each_atom's_sign": {"agree": 2, "disagree": 0}, "on_each_pair's_order": {"agree": 1, "disagree": 0}, "mean_difference": 0.03, "mean_absolute_difference_as_percent_of_the_mean_size": 1.9, "mean_absolute_difference_in_changes_between_atoms_as_percent_of_their_mean_size": 0.0}, "PBEsol against HSE06": {"on_each_atom's_sign": {"agree": 2, "disagree": 0}, "on_each_pair's_order": {"agree": 1, "disagree": 0}, "mean_difference": 0.095, "mean_absolute_difference_as_percent_of_the_mean_size": 5.9, "mean_absolute_difference_in_changes_between_atoms_as_percent_of_their_mean_size": 20.0}}, "median minutes for one hole on 32 CPUs, with each functional starting from the last one's orbitals": {"PBEsol": 5.1, "r²SCAN": 6.1, "HSE06": 22.9}, "run_times": ["single points of the ground state in VASP, in PBEsol, then r²SCAN, then HSE06, 3 runs (258 atoms): 2,171 to 13,624 s each on 32 vCPUs (AMD EPYC, Intel Xeon).", "single points with a core hole in VASP, in PBEsol, then r²SCAN, then HSE06, 15 runs (258 atoms): 1,362 to 10,345 s each on 32 vCPUs (AMD EPYC, Intel Xeon).", "single points with a core hole in VASP, in PBEsol, then r²SCAN (258 atoms): 1,354 s on 32 vCPUs (AMD EPYC)."]}